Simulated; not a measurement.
{"material": "amorphous Hf₀.₈La₀.₂O₁.₃₈N₀.₃₅ on 4H-SiC", "family": "amorphous insulators on GaN and silicon carbide", "design": {"channel": "4H-SiC", "host": "Hf", "guest": "La", "share": 0.2, "nitrogen": 0.2}, "what": "one periodic stack of amorphous Hf₀.₈La₀.₂O₁.₃₈N₀.₃₅ and 4H-SiC(0001), with two interfaces", "formula": "Hf28La7C120H24N15O56Si120", "method": "Quenched from the melt with the learned potential PET-MAD, and partly relaxed in r²SCAN with the channel's inner planes held. The barriers use this stack's line-up, HSE06 edges for the channel, and dielectric-dependent PBE0 edges for the vibrating glass. The channel is two mirrored halves, whose backs are capped with hydrogen and face each other across a gap.", "check_against_measurements": {"summary": "Barriers for holes were compared with 18 photoemission values from three groups, mostly of simple oxides on GaN. A change of insulator within one group's values was 0.63 eV off, against 1.03 eV for predicting no change, but among the metal oxides alone it was hardly better than predicting no change. Barriers for electrons failed the same check (1.6 eV off, no better than no change), and oxynitrides, the interface's own dipole and the other properties are unchecked.", "properties": {"barrier for holes": {"bar": "missed, with an error in a change of 0.63 eV, where 0.5 was allowed and predicting no change gives 1.03", "least_change_taken_as_resolved": "0.65 eV"}}, "failed": {"barrier for electrons": "an error in a change of 1.63 eV, against a bar of 0.50 and 1.60 for predicting no change"}}, "known_limit": "Against 12 measured cases on GaN and SiC, ten of this method's conduction edges were within about 0.8 eV, as often high as low. MgO's was about 3 eV too low, and that of an oxide of Al and Ti 1.5 eV too high. So a change in the barrier for electrons between insulators was no better than predicting none.", "caveats": ["By our own rule, a cell is partly crystallised if its cations' strongest Bragg peak is over half a perfect crystal's. Glassy ones have 0.15 to 0.4 of it, and some lie between.", "The hybrid's gaps of these glasses can miss those of real films by about 2 eV either way. Silica's is 9.9 eV against a measured 8.9 (Afanas'ev and Stesmans, 2000), and MgO's barriers on GaN are 2.3 eV for holes and 0.1 for electrons, against a measured 1.2 and 2.8 (Supardan and colleagues, 2019)."], "against_photoemission": "This very pair wasn't compared. In the check's HfO₂ on 4H-SiC, the insulator's conduction edge over the channel's valence edge is 0.23 eV above one group's measured value, and the barrier for holes is 0.57 eV above one group's measured value. Nitrogen moves the valence edge, and this design may miss by another amount.", "quench_ps": 13.8, "partly_crystallised": false, "strongest_bragg_peak_of_the_cations": 0.301, "barriers_ev": {"electrons": 0.63, "holes": 0.884}, "r2scan_gap_at_one_k_point_ev": 1.97, "largest_force_left_ev_angstrom": 0.653, "structure_from_learned_potential": {"lattice_angstrom": [[9.228, 5.328, 0.0], [-9.228, 5.328, 0.0], [0.0, 0.0, 44.534]], "sites_fractional": [["Si", 0.9971, 0.503, 0.6138], ["Si", 0.166, 0.833, 0.6171], ["Si", 0.9961, 0.0028, 0.615], ["Si", 0.1602, 0.3332, 0.6166], ["Si", 0.3307, 0.6645, 0.6141], ["Si", 0.3355, 0.1762, 0.6182], ["Si", 0.4995, 0.5057, 0.6152], ["Si", 0.6681, 0.836, 0.6167], ["Si", 0.4997, 0.0035, 0.6081], ["Si", 0.6651, 0.3446, 0.6169], ["Si", 0.8349, 0.6719, 0.6152], ["Si", 0.8335, 0.1707, 0.6168], ["C", 0.166, 0.6693, 0.6008], ["C", 0.3316, 0.004, 0.6034], ["C", 0.1667, 0.1695, 0.602], ["C", 0.3303, 0.4984, 0.6011], ["C", 0.5005, 0.8354, 0.6017], ["C", 0.4985, 0.3378, 0.6015], ["C", 0.6674, 0.6709, 0.6015], ["C", 0.8292, 0.003, 0.6014], ["C", 0.6663, 0.1731, 0.6029], ["C", 0.8319, 0.5042, 0.6008], ["C", 0.0022, 0.8369, 0.6018], ["C", 0.9971, 0.3356, 0.6012], ["Si", 0.166, 0.6668, 0.5586], ["Si", 0.332, 0.0008, 0.5588], ["Si", 0.1672, 0.1678, 0.5594], ["Si", 0.3321, 0.4986, 0.5588], ["Si", 0.5006, 0.8334, 0.5582], ["Si", 0.4994, 0.3343, 0.5592], ["Si", 0.6672, 0.6674, 0.5589], ["Si", 0.8327, 0.0005, 0.5591], ["Si", 0.6674, 0.1685, 0.5587], ["Si", 0.8327, 0.5009, 0.5587], ["Si", 0.0004, 0.8335, 0.5591], ["Si", 0.9999, 0.3334, 0.5589], ["C", 0.1667, 0.5, 0.5448], ["C", 0.3333, 0.8333, 0.5448], ["C", 0.1667, 1.0, 0.5448], ["C", 0.3333, 0.3333, 0.5448], ["C", 0.5, 0.6667, 0.5448], ["C", 0.5, 0.1667, 0.5448], ["C", 0.6667, 0.5, 0.5448], ["C", 0.8333, 0.8333, 0.5448], ["C", 0.6667, 1.0, 0.5448], ["C", 0.8333, 0.3333, 0.5448], ["C", 0.0, 0.6667, 0.5448], ["C", 0.0, 0.1667, 0.5448], ["Si", 0.1667, 0.5, 0.5023], ["Si", 0.3333, 0.8333, 0.5023], ["Si", 0.1667, 1.0, 0.5023], ["Si", 0.3333, 0.3333, 0.5023], ["Si", 0.5, 0.6667, 0.5023], ["Si", 0.5, 0.1667, 0.5023], ["Si", 0.6667, 0.5, 0.5023], ["Si", 0.8333, 0.8333, 0.5023], ["Si", 0.6667, 1.0, 0.5023], ["Si", 0.8333, 0.3333, 0.5023], ["Si", 0.0, 0.6667, 0.5023], ["Si", 0.0, 0.1667, 0.5023], ["C", 0.1667, 0.6667, 0.4881], ["C", 0.3333, 0.0, 0.4881], ["C", 0.1667, 0.1667, 0.4881], ["C", 0.3333, 0.5, 0.4881], ["C", 0.5, 0.8333, 0.4881], ["C", 0.5, 0.3333, 0.4881], ["C", 0.6667, 0.6667, 0.4881], ["C", 0.8333, 0.0, 0.4881], ["C", 0.6667, 0.1667, 0.4881], ["C", 0.8333, 0.5, 0.4881], ["C", 0.0, 0.8333, 0.4881], ["C", 0.0, 0.3333, 0.4881], ["Si", 0.1667, 0.6667, 0.4457], ["Si", 0.3333, 0.0, 0.4457], ["Si", 0.1667, 0.1667, 0.4457], ["Si", 0.3333, 0.5, 0.4457], ["Si", 0.5, 0.8333, 0.4457], ["Si", 0.5, 0.3333, 0.4457], ["Si", 0.6667, 0.6667, 0.4457], ["Si", 0.8333, 0.0, 0.4457], ["Si", 0.6667, 0.1667, 0.4457], ["Si", 0.8333, 0.5, 0.4457], ["Si", 0.0, 0.8333, 0.4457], ["Si", 0.0, 0.3333, 0.4457], ["C", 1.0, 0.5, 0.4317], ["C", 0.1667, 0.8333, 0.4317], ["C", 0.0, 0.0, 0.4317], ["C", 0.1667, 0.3333, 0.4317], ["C", 0.3333, 0.6667, 0.4317], ["C", 0.3333, 0.1667, 0.4317], ["C", 0.5, 0.5, 0.4317], ["C", 0.6667, 0.8333, 0.4317], ["C", 0.5, 1.0, 0.4317], ["C", 0.6667, 0.3333, 0.4317], ["C", 0.8333, 0.6667, 0.4317], ["C", 0.8333, 0.1667, 0.4317], ["Si", 1.0, 0.5, 0.3892], ["Si", 0.1667, 0.8333, 0.3892], ["Si", 0.0, 0.0, 0.3892], ["Si", 0.1667, 0.3333, 0.3892], ["Si", 0.3333, 0.6667, 0.3892], ["Si", 0.3333, 0.1667, 0.3892], ["Si", 0.5, 0.5, 0.3892], ["Si", 0.6667, 0.8333, 0.3892], ["Si", 0.5, 1.0, 0.3892], ["Si", 0.6667, 0.3333, 0.3892], ["Si", 0.8333, 0.6667, 0.3892], ["Si", 0.8333, 0.1667, 0.3892], ["C", 0.1667, 0.6667, 0.375], ["C", 0.3333, 0.0, 0.375], ["C", 0.1667, 0.1667, 0.375], ["C", 0.3333, 0.5, 0.375], ["C", 0.5, 0.8333, 0.375], ["C", 0.5, 0.3333, 0.375], ["C", 0.6667, 0.6667, 0.375], ["C", 0.8333, 0.0, 0.375], ["C", 0.6667, 0.1667, 0.375], ["C", 0.8333, 0.5, 0.375], ["C", 0.0, 0.8333, 0.375], ["C", 0.0, 0.3333, 0.375], ["H", 0.1667, 0.6667, 0.351], ["H", 0.3333, 0.0, 0.351], ["H", 0.1667, 0.1667, 0.351], ["H", 0.3333, 0.5, 0.351], ["H", 0.5, 0.8333, 0.351], ["H", 0.5, 0.3333, 0.351], ["H", 0.6667, 0.6667, 0.351], ["H", 0.8333, 0.0, 0.351], ["H", 0.6667, 0.1667, 0.351], ["H", 0.8333, 0.5, 0.351], ["H", 0.0, 0.8333, 0.351], ["H", 0.0, 0.3333, 0.351], ["Si", 0.9987, 0.5003, 0.9998], ["Si", 0.1713, 0.8377, 0.0026], ["Si", 0.0019, 0.0002, 0.9995], ["Si", 0.1694, 0.3367, 0.9984], ["Si", 0.3333, 0.6679, 0.0003], ["Si", 0.3332, 0.1691, 0.9991], ["Si", 0.5018, 0.5047, 0.9991], ["Si", 0.6664, 0.8354, 0.9994], ["Si", 0.5012, 0.0083, 0.0], ["Si", 0.667, 0.338, 0.0005], ["Si", 0.8365, 0.6681, 0.001], ["Si", 0.8298, 0.164, 0.0002], ["C", 0.1667, 0.667, 0.0142], ["C", 0.3359, 0.0057, 0.0147], ["C", 0.1672, 0.1688, 0.0132], ["C", 0.3349, 0.5028, 0.0139], ["C", 0.5, 0.8376, 0.0129], ["C", 0.4985, 0.3363, 0.0134], ["C", 0.6675, 0.6696, 0.0136], ["C", 0.834, 0.9994, 0.0136], ["C", 0.6676, 0.1705, 0.0145], ["C", 0.8344, 0.5007, 0.0145], ["C", 0.0029, 0.8359, 0.0147], ["C", 0.9994, 0.3329, 0.0127], ["Si", 0.1665, 0.6663, 0.0568], ["Si", 0.3341, 0.0015, 0.0569], ["Si", 0.1669, 0.1672, 0.0561], ["Si", 0.3337, 0.5003, 0.0563], ["Si", 0.5001, 0.8341, 0.0562], ["Si", 0.4992, 0.3339, 0.0562], ["Si", 0.6664, 0.6671, 0.0563], ["Si", 0.8336, 0.9996, 0.0564], ["Si", 0.6669, 0.1674, 0.0567], ["Si", 0.8336, 0.4998, 0.0567], ["Si", 0.0004, 0.834, 0.0569], ["Si", 0.9999, 0.3331, 0.056], ["C", 0.1667, 0.5, 0.0705], ["C", 0.3333, 0.8333, 0.0705], ["C", 0.1667, 1.0, 0.0705], ["C", 0.3333, 0.3333, 0.0705], ["C", 0.5, 0.6667, 0.0705], ["C", 0.5, 0.1667, 0.0705], ["C", 0.6667, 0.5, 0.0705], ["C", 0.8333, 0.8333, 0.0705], ["C", 0.6667, 1.0, 0.0705], ["C", 0.8333, 0.3333, 0.0705], ["C", 0.0, 0.6667, 0.0705], ["C", 0.0, 0.1667, 0.0705], ["Si", 0.1667, 0.5, 0.1131], ["Si", 0.3333, 0.8333, 0.1131], ["Si", 0.1667, 1.0, 0.1131], ["Si", 0.3333, 0.3333, 0.1131], ["Si", 0.5, 0.6667, 0.1131], ["Si", 0.5, 0.1667, 0.1131], ["Si", 0.6667, 0.5, 0.1131], ["Si", 0.8333, 0.8333, 0.1131], ["Si", 0.6667, 1.0, 0.1131], ["Si", 0.8333, 0.3333, 0.1131], ["Si", 0.0, 0.6667, 0.1131], ["Si", 0.0, 0.1667, 0.1131], ["C", 0.1667, 0.6667, 0.1272], ["C", 0.3333, 0.0, 0.1272], ["C", 0.1667, 0.1667, 0.1272], ["C", 0.3333, 0.5, 0.1272], ["C", 0.5, 0.8333, 0.1272], ["C", 0.5, 0.3333, 0.1272], ["C", 0.6667, 0.6667, 0.1272], ["C", 0.8333, 0.0, 0.1272], ["C", 0.6667, 0.1667, 0.1272], ["C", 0.8333, 0.5, 0.1272], ["C", 0.0, 0.8333, 0.1272], ["C", 0.0, 0.3333, 0.1272], ["Si", 0.1667, 0.6667, 0.1696], ["Si", 0.3333, 0.0, 0.1696], ["Si", 0.1667, 0.1667, 0.1696], ["Si", 0.3333, 0.5, 0.1696], ["Si", 0.5, 0.8333, 0.1696], ["Si", 0.5, 0.3333, 0.1696], ["Si", 0.6667, 0.6667, 0.1696], ["Si", 0.8333, 0.0, 0.1696], ["Si", 0.6667, 0.1667, 0.1696], ["Si", 0.8333, 0.5, 0.1696], ["Si", 0.0, 0.8333, 0.1696], ["Si", 0.0, 0.3333, 0.1696], ["C", 1.0, 0.5, 0.1836], ["C", 0.1667, 0.8333, 0.1836], ["C", 0.0, 0.0, 0.1836], ["C", 0.1667, 0.3333, 0.1836], ["C", 0.3333, 0.6667, 0.1836], ["C", 0.3333, 0.1667, 0.1836], ["C", 0.5, 0.5, 0.1836], ["C", 0.6667, 0.8333, 0.1836], ["C", 0.5, 1.0, 0.1836], ["C", 0.6667, 0.3333, 0.1836], ["C", 0.8333, 0.6667, 0.1836], ["C", 0.8333, 0.1667, 0.1836], ["Si", 1.0, 0.5, 0.2261], ["Si", 0.1667, 0.8333, 0.2261], ["Si", 0.0, 0.0, 0.2261], ["Si", 0.1667, 0.3333, 0.2261], ["Si", 0.3333, 0.6667, 0.2261], ["Si", 0.3333, 0.1667, 0.2261], ["Si", 0.5, 0.5, 0.2261], ["Si", 0.6667, 0.8333, 0.2261], ["Si", 0.5, 1.0, 0.2261], ["Si", 0.6667, 0.3333, 0.2261], ["Si", 0.8333, 0.6667, 0.2261], ["Si", 0.8333, 0.1667, 0.2261], ["C", 0.1667, 0.6667, 0.2403], ["C", 0.3333, 0.0, 0.2403], ["C", 0.1667, 0.1667, 0.2403], ["C", 0.3333, 0.5, 0.2403], ["C", 0.5, 0.8333, 0.2403], ["C", 0.5, 0.3333, 0.2403], ["C", 0.6667, 0.6667, 0.2403], ["C", 0.8333, 0.0, 0.2403], ["C", 0.6667, 0.1667, 0.2403], ["C", 0.8333, 0.5, 0.2403], ["C", 0.0, 0.8333, 0.2403], ["C", 0.0, 0.3333, 0.2403], ["H", 0.1667, 0.6667, 0.2643], ["H", 0.3333, 0.0, 0.2643], ["H", 0.1667, 0.1667, 0.2643], ["H", 0.3333, 0.5, 0.2643], ["H", 0.5, 0.8333, 0.2643], ["H", 0.5, 0.3333, 0.2643], ["H", 0.6667, 0.6667, 0.2643], ["H", 0.8333, 0.0, 0.2643], ["H", 0.6667, 0.1667, 0.2643], ["H", 0.8333, 0.5, 0.2643], ["H", 0.0, 0.8333, 0.2643], ["H", 0.0, 0.3333, 0.2643], ["Hf", 0.9817, 0.2742, 0.804], ["O", 0.8455, 0.6804, 0.6527], ["O", 0.8272, 0.7509, 0.8763], ["N", 0.9803, 0.0003, 0.6526], ["O", 0.1144, 0.3026, 0.8426], ["Hf", 0.8332, 0.5142, 0.6819], ["O", 0.678, 0.1816, 0.9138], ["O", 0.1912, 0.8467, 0.9654], ["O", 0.5673, 0.1304, 0.8573], ["Hf", 0.1878, 0.6653, 0.6764], ["O", 0.9626, 0.3673, 0.8893], ["O", 0.5054, 0.6169, 0.9001], ["O", 0.326, 0.18, 0.7425], ["O", 0.2363, 0.7185, 0.7717], ["Hf", 0.1046, 0.1023, 0.7439], ["O", 0.752, 0.9509, 0.9008], ["O", 0.9843, 0.4717, 0.7046], ["O", 0.1515, 0.9792, 0.7788], ["O", 0.1759, 0.8223, 0.6539], ["O", 0.7642, 0.5286, 0.7761], ["N", 0.7427, 0.7475, 0.8155], ["O", 0.9958, 0.399, 0.7689], ["N", 0.6671, 0.371, 0.6547], ["Hf", 0.8688, 0.8462, 0.6852], ["O", 0.4278, 0.5041, 0.7798], ["O", 0.8119, 0.1414, 0.9634], ["O", 0.4549, 0.8726, 0.9117], ["O", 0.9943, 0.5116, 0.6509], ["La", 0.7612, 0.3197, 0.7531], ["Hf", 0.7739, 0.8852, 0.8573], ["Hf", 0.7046, 0.9766, 0.7515], ["Hf", 0.5203, 0.2153, 0.9329], ["O", 0.5101, 0.0301, 0.963], ["Hf", 0.1288, 0.1416, 0.8635], ["O", 0.0666, 0.0687, 0.9056], ["Hf", 0.7596, 0.3038, 0.8733], ["O", 0.5042, 0.5189, 0.9616], ["O", 0.1374, 0.3177, 0.6533], ["Hf", 0.503, 0.3659, 0.6805], ["N", 0.9923, 0.7328, 0.8191], ["Hf", 0.1536, 0.9786, 0.9329], ["N", 0.3446, 0.1919, 0.657], ["Hf", 0.7733, 0.5697, 0.8189], ["O", 0.0113, 0.9959, 0.9625], ["O", 0.5388, 0.0275, 0.76], ["Hf", 0.4174, 0.7469, 0.8775], ["O", 0.887, 0.9432, 0.7616], ["Hf", 0.4482, 0.422, 0.8718], ["N", 0.3343, 0.7158, 0.71], ["Hf", 0.1441, 0.4793, 0.8631], ["Hf", 0.5247, 0.6633, 0.8111], ["O", 0.2539, 0.3578, 0.8952], ["N", 0.9496, 0.028, 0.8351], ["O", 0.367, 0.5651, 0.8488], ["O", 0.1305, 0.9452, 0.8604], ["Hf", 0.6079, 0.0943, 0.8112], ["Hf", 0.1497, 0.1429, 0.6769], ["O", 0.0062, 0.5103, 0.9625], ["Hf", 0.3508, 0.0328, 0.8603], ["O", 0.815, 0.2441, 0.8361], ["O", 0.8506, 0.6733, 0.7089], ["Hf", 0.3392, 0.5031, 0.9353], ["Hf", 0.637, 0.9856, 0.9339], ["O", 0.3681, 0.9551, 0.8177], ["O", 0.3239, 0.6616, 0.9626], ["O", 0.8326, 0.1811, 0.653], ["O", 0.4721, 0.5195, 0.7083], ["O", 0.6551, 0.3398, 0.9641], ["N", 0.339, 0.2154, 0.8506], ["La", 0.6637, 0.6275, 0.7446], ["O", 0.5654, 0.368, 0.9001], ["N", 0.7846, 0.12, 0.7858], ["O", 0.2336, 0.5873, 0.9077], ["N", 0.0526, 0.7672, 0.915], ["O", 0.1322, 0.242, 0.7811], ["O", 0.6908, 0.8246, 0.7114], ["La", 0.741, 0.7063, 0.9274], ["N", 0.1089, 0.2555, 0.7123], ["La", 0.3092, 0.93, 0.744], ["O", 0.5032, 0.5185, 0.6524], ["Hf", 0.9504, 0.2722, 0.6904], ["O", 0.0906, 0.5129, 0.8221], ["N", 0.0622, 0.9705, 0.7074], ["Hf", 0.0112, 0.7326, 0.8702], ["O", 0.3414, 0.0609, 0.9074], ["O", 0.7941, 0.1505, 0.7195], ["N", 0.182, 0.3466, 0.9601], ["O", 0.5725, 0.7865, 0.7737], ["Hf", 0.4904, 0.6903, 0.6844], ["Hf", 0.9607, 0.9034, 0.8012], ["O", 0.556, 0.4874, 0.8323], ["La", 0.228, 0.5064, 0.7477], ["N", 0.3356, 0.6584, 0.6518], ["Hf", 0.1807, 0.7333, 0.813], ["O", 0.6605, 0.8223, 0.6536], ["O", 0.57, 0.8468, 0.8434], ["O", 0.5998, 0.2622, 0.7981], ["N", 0.2261, 0.7352, 0.8608], ["O", 0.6607, 0.8404, 0.9618], ["Hf", 0.1481, 0.6723, 0.9383], ["O", 0.8348, 0.5108, 0.8599], ["La", 0.9929, 0.2218, 0.9277], ["La", 0.3745, 0.2669, 0.7935], ["O", 0.6601, 0.399, 0.7124], ["O", 0.8429, 0.6679, 0.9652], ["O", 0.3332, 0.156, 0.9614]]}, "structure_after_r2scan": {"lattice_angstrom": [[9.228, 5.328, 0.0], [-9.228, 5.328, 0.0], [0.0, 0.0, 44.534]], "sites_fractional": [["Si", 0.9993, 0.5017, 0.615], ["Si", 0.1677, 0.8329, 0.6165], ["Si", 0.9946, 0.9994, 0.6155], ["Si", 0.1597, 0.3287, 0.6175], ["Si", 0.3319, 0.664, 0.6143], ["Si", 0.3356, 0.1723, 0.6179], ["Si", 0.4994, 0.5028, 0.6154], ["Si", 0.6676, 0.8325, 0.6169], ["Si", 0.5, 0.0013, 0.6083], ["Si", 0.6652, 0.341, 0.6167], ["Si", 0.8354, 0.6681, 0.6153], ["Si", 0.8324, 0.1677, 0.6166], ["C", 0.1665, 0.6674, 0.601], ["C", 0.3327, 0.0024, 0.6024], ["C", 0.166, 0.1662, 0.6022], ["C", 0.3298, 0.4964, 0.6017], ["C", 0.5011, 0.8338, 0.6015], ["C", 0.4987, 0.3357, 0.6014], ["C", 0.6677, 0.6679, 0.6015], ["C", 0.829, 0.0006, 0.6014], ["C", 0.6663, 0.1708, 0.6024], ["C", 0.8338, 0.5015, 0.6011], ["C", 0.0018, 0.8346, 0.6018], ["C", 0.998, 0.3342, 0.6018], ["Si", 0.1658, 0.6662, 0.5588], ["Si", 0.3324, 0.0006, 0.5586], ["Si", 0.167, 0.1672, 0.5596], ["Si", 0.3317, 0.4979, 0.5592], ["Si", 0.5007, 0.8331, 0.5582], ["Si", 0.4994, 0.334, 0.5592], ["Si", 0.6674, 0.667, 0.5591], ["Si", 0.8326, 1.0, 0.5592], ["Si", 0.6672, 0.168, 0.5586], ["Si", 0.8332, 0.5004, 0.5589], ["Si", 0.0003, 0.8331, 0.5593], ["Si", 0.0001, 0.3333, 0.5593], ["C", 0.1667, 0.5, 0.5448], ["C", 0.3333, 0.8333, 0.5448], ["C", 0.1667, 1.0, 0.5448], ["C", 0.3333, 0.3333, 0.5448], ["C", 0.5, 0.6667, 0.5448], ["C", 0.5, 0.1667, 0.5448], ["C", 0.6667, 0.5, 0.5448], ["C", 0.8333, 0.8333, 0.5448], ["C", 0.6667, 1.0, 0.5448], ["C", 0.8333, 0.3333, 0.5448], ["C", 0.0, 0.6667, 0.5448], ["C", 0.0, 0.1667, 0.5448], ["Si", 0.1667, 0.5, 0.5023], ["Si", 0.3333, 0.8333, 0.5023], ["Si", 0.1667, 1.0, 0.5023], ["Si", 0.3333, 0.3333, 0.5023], ["Si", 0.5, 0.6667, 0.5023], ["Si", 0.5, 0.1667, 0.5023], ["Si", 0.6667, 0.5, 0.5023], ["Si", 0.8333, 0.8333, 0.5023], ["Si", 0.6667, 1.0, 0.5023], ["Si", 0.8333, 0.3333, 0.5023], ["Si", 0.0, 0.6667, 0.5023], ["Si", 0.0, 0.1667, 0.5023], ["C", 0.1667, 0.6667, 0.4881], ["C", 0.3333, 0.0, 0.4881], ["C", 0.1667, 0.1667, 0.4881], ["C", 0.3333, 0.5, 0.4881], ["C", 0.5, 0.8333, 0.4881], ["C", 0.5, 0.3333, 0.4881], ["C", 0.6667, 0.6667, 0.4881], ["C", 0.8333, 0.0, 0.4881], ["C", 0.6667, 0.1667, 0.4881], ["C", 0.8333, 0.5, 0.4881], ["C", 0.0, 0.8333, 0.4881], ["C", 0.0, 0.3333, 0.4881], ["Si", 0.1667, 0.6667, 0.4457], ["Si", 0.3333, 0.0, 0.4457], ["Si", 0.1667, 0.1667, 0.4457], ["Si", 0.3333, 0.5, 0.4457], ["Si", 0.5, 0.8333, 0.4457], ["Si", 0.5, 0.3333, 0.4457], ["Si", 0.6667, 0.6667, 0.4457], ["Si", 0.8333, 0.0, 0.4457], ["Si", 0.6667, 0.1667, 0.4457], ["Si", 0.8333, 0.5, 0.4457], ["Si", 0.0, 0.8333, 0.4457], ["Si", 0.0, 0.3333, 0.4457], ["C", 1.0, 0.5, 0.4317], ["C", 0.1667, 0.8333, 0.4317], ["C", 0.0, 0.0, 0.4317], ["C", 0.1667, 0.3333, 0.4317], ["C", 0.3333, 0.6667, 0.4317], ["C", 0.3333, 0.1667, 0.4317], ["C", 0.5, 0.5, 0.4317], ["C", 0.6667, 0.8333, 0.4317], ["C", 0.5, 1.0, 0.4317], ["C", 0.6667, 0.3333, 0.4317], ["C", 0.8333, 0.6667, 0.4317], ["C", 0.8333, 0.1667, 0.4317], ["Si", 1.0, 0.5, 0.3892], ["Si", 0.1667, 0.8333, 0.3892], ["Si", 0.0, 0.0, 0.3892], ["Si", 0.1667, 0.3333, 0.3892], ["Si", 0.3333, 0.6667, 0.3892], ["Si", 0.3333, 0.1667, 0.3892], ["Si", 0.5, 0.5, 0.3892], ["Si", 0.6667, 0.8333, 0.3892], ["Si", 0.5, 1.0, 0.3892], ["Si", 0.6667, 0.3333, 0.3892], ["Si", 0.8333, 0.6667, 0.3892], ["Si", 0.8333, 0.1667, 0.3892], ["C", 0.1667, 0.6667, 0.375], ["C", 0.3333, 0.0, 0.375], ["C", 0.1667, 0.1667, 0.375], ["C", 0.3333, 0.5, 0.375], ["C", 0.5, 0.8333, 0.375], ["C", 0.5, 0.3333, 0.375], ["C", 0.6667, 0.6667, 0.375], ["C", 0.8333, 0.0, 0.375], ["C", 0.6667, 0.1667, 0.375], ["C", 0.8333, 0.5, 0.375], ["C", 0.0, 0.8333, 0.375], ["C", 0.0, 0.3333, 0.375], ["H", 0.1667, 0.6667, 0.351], ["H", 0.3333, 0.0, 0.351], ["H", 0.1667, 0.1667, 0.351], ["H", 0.3333, 0.5, 0.351], ["H", 0.5, 0.8333, 0.351], ["H", 0.5, 0.3333, 0.351], ["H", 0.6667, 0.6667, 0.351], ["H", 0.8333, 0.0, 0.351], ["H", 0.6667, 0.1667, 0.351], ["H", 0.8333, 0.5, 0.351], ["H", 0.0, 0.8333, 0.351], ["H", 0.0, 0.3333, 0.351], ["Si", 0.9969, 0.4962, 0.0], ["Si", 0.17, 0.8323, 0.0025], ["Si", 0.0038, 0.9975, 0.9997], ["Si", 0.1688, 0.3336, 0.9992], ["Si", 0.3338, 0.6648, 0.0003], ["Si", 0.333, 0.1651, 0.9993], ["Si", 0.5025, 0.502, 0.9996], ["Si", 0.6662, 0.8322, 0.9983], ["Si", 0.5001, 0.0027, 0.9995], ["Si", 0.6667, 0.3343, 0.0003], ["Si", 0.8357, 0.6663, 1.0], ["Si", 0.827, 0.1596, 0.9992], ["C", 0.1665, 0.6633, 0.0144], ["C", 0.335, 0.001, 0.0145], ["C", 0.1677, 0.1661, 0.0136], ["C", 0.3353, 0.5005, 0.0142], ["C", 0.5004, 0.8344, 0.0128], ["C", 0.4987, 0.3332, 0.0135], ["C", 0.6681, 0.6678, 0.0135], ["C", 0.8343, 0.9966, 0.013], ["C", 0.666, 0.1665, 0.0141], ["C", 0.8333, 0.499, 0.0142], ["C", 0.0025, 0.8324, 0.0146], ["C", 0.9972, 0.3288, 0.0128], ["Si", 0.1665, 0.6656, 0.0567], ["Si", 0.3341, 0.0007, 0.0567], ["Si", 0.167, 0.1666, 0.0561], ["Si", 0.3337, 0.4999, 0.0564], ["Si", 0.5002, 0.8336, 0.056], ["Si", 0.4991, 0.3332, 0.0562], ["Si", 0.6668, 0.6671, 0.0561], ["Si", 0.8335, 0.999, 0.0559], ["Si", 0.6666, 0.1666, 0.0564], ["Si", 0.8332, 0.4996, 0.0564], ["Si", 0.0002, 0.8333, 0.0567], ["Si", 0.9991, 0.3321, 0.0559], ["C", 0.1667, 0.5, 0.0705], ["C", 0.3333, 0.8333, 0.0705], ["C", 0.1667, 1.0, 0.0705], ["C", 0.3333, 0.3333, 0.0705], ["C", 0.5, 0.6667, 0.0705], ["C", 0.5, 0.1667, 0.0705], ["C", 0.6667, 0.5, 0.0705], ["C", 0.8333, 0.8333, 0.0705], ["C", 0.6667, 1.0, 0.0705], ["C", 0.8333, 0.3333, 0.0705], ["C", 0.0, 0.6667, 0.0705], ["C", 0.0, 0.1667, 0.0705], ["Si", 0.1667, 0.5, 0.1131], ["Si", 0.3333, 0.8333, 0.1131], ["Si", 0.1667, 1.0, 0.1131], ["Si", 0.3333, 0.3333, 0.1131], ["Si", 0.5, 0.6667, 0.1131], ["Si", 0.5, 0.1667, 0.1131], ["Si", 0.6667, 0.5, 0.1131], ["Si", 0.8333, 0.8333, 0.1131], ["Si", 0.6667, 1.0, 0.1131], ["Si", 0.8333, 0.3333, 0.1131], ["Si", 0.0, 0.6667, 0.1131], ["Si", 0.0, 0.1667, 0.1131], ["C", 0.1667, 0.6667, 0.1272], ["C", 0.3333, 0.0, 0.1272], ["C", 0.1667, 0.1667, 0.1272], ["C", 0.3333, 0.5, 0.1272], ["C", 0.5, 0.8333, 0.1272], ["C", 0.5, 0.3333, 0.1272], ["C", 0.6667, 0.6667, 0.1272], ["C", 0.8333, 0.0, 0.1272], ["C", 0.6667, 0.1667, 0.1272], ["C", 0.8333, 0.5, 0.1272], ["C", 0.0, 0.8333, 0.1272], ["C", 0.0, 0.3333, 0.1272], ["Si", 0.1667, 0.6667, 0.1696], ["Si", 0.3333, 0.0, 0.1696], ["Si", 0.1667, 0.1667, 0.1696], ["Si", 0.3333, 0.5, 0.1696], ["Si", 0.5, 0.8333, 0.1696], ["Si", 0.5, 0.3333, 0.1696], ["Si", 0.6667, 0.6667, 0.1696], ["Si", 0.8333, 0.0, 0.1696], ["Si", 0.6667, 0.1667, 0.1696], ["Si", 0.8333, 0.5, 0.1696], ["Si", 0.0, 0.8333, 0.1696], ["Si", 0.0, 0.3333, 0.1696], ["C", 1.0, 0.5, 0.1836], ["C", 0.1667, 0.8333, 0.1836], ["C", 0.0, 0.0, 0.1836], ["C", 0.1667, 0.3333, 0.1836], ["C", 0.3333, 0.6667, 0.1836], ["C", 0.3333, 0.1667, 0.1836], ["C", 0.5, 0.5, 0.1836], ["C", 0.6667, 0.8333, 0.1836], ["C", 0.5, 1.0, 0.1836], ["C", 0.6667, 0.3333, 0.1836], ["C", 0.8333, 0.6667, 0.1836], ["C", 0.8333, 0.1667, 0.1836], ["Si", 1.0, 0.5, 0.2261], ["Si", 0.1667, 0.8333, 0.2261], ["Si", 0.0, 0.0, 0.2261], ["Si", 0.1667, 0.3333, 0.2261], ["Si", 0.3333, 0.6667, 0.2261], ["Si", 0.3333, 0.1667, 0.2261], ["Si", 0.5, 0.5, 0.2261], ["Si", 0.6667, 0.8333, 0.2261], ["Si", 0.5, 1.0, 0.2261], ["Si", 0.6667, 0.3333, 0.2261], ["Si", 0.8333, 0.6667, 0.2261], ["Si", 0.8333, 0.1667, 0.2261], ["C", 0.1667, 0.6667, 0.2403], ["C", 0.3333, 0.0, 0.2403], ["C", 0.1667, 0.1667, 0.2403], ["C", 0.3333, 0.5, 0.2403], ["C", 0.5, 0.8333, 0.2403], ["C", 0.5, 0.3333, 0.2403], ["C", 0.6667, 0.6667, 0.2403], ["C", 0.8333, 0.0, 0.2403], ["C", 0.6667, 0.1667, 0.2403], ["C", 0.8333, 0.5, 0.2403], ["C", 0.0, 0.8333, 0.2403], ["C", 0.0, 0.3333, 0.2403], ["H", 0.1667, 0.6667, 0.2643], ["H", 0.3333, 0.0, 0.2643], ["H", 0.1667, 0.1667, 0.2643], ["H", 0.3333, 0.5, 0.2643], ["H", 0.5, 0.8333, 0.2643], ["H", 0.5, 0.3333, 0.2643], ["H", 0.6667, 0.6667, 0.2643], ["H", 0.8333, 0.0, 0.2643], ["H", 0.6667, 0.1667, 0.2643], ["H", 0.8333, 0.5, 0.2643], ["H", 0.0, 0.8333, 0.2643], ["H", 0.0, 0.3333, 0.2643], ["Hf", 0.9818, 0.2135, 0.8091], ["O", 0.8451, 0.6692, 0.6525], ["O", 0.838, 0.7536, 0.8739], ["N", 0.9755, 0.9921, 0.6531], ["O", 0.125, 0.2632, 0.8459], ["Hf", 0.8306, 0.4946, 0.6829], ["O", 0.6659, 0.1681, 0.9122], ["O", 0.1857, 0.8327, 0.9654], ["O", 0.5745, 0.1334, 0.8568], ["Hf", 0.1958, 0.6729, 0.6763], ["O", 0.9593, 0.3262, 0.896], ["O", 0.4968, 0.6104, 0.899], ["O", 0.3233, 0.1428, 0.7468], ["O", 0.2676, 0.666, 0.7842], ["Hf", 0.1052, 0.0673, 0.7452], ["O", 0.742, 0.9313, 0.8997], ["O", 0.9536, 0.4246, 0.7073], ["O", 0.1348, 0.9364, 0.7788], ["O", 0.1832, 0.829, 0.6532], ["O", 0.7643, 0.506, 0.7739], ["N", 0.7267, 0.7064, 0.8153], ["O", 0.0192, 0.401, 0.7799], ["N", 0.6653, 0.3628, 0.6544], ["Hf", 0.8642, 0.8284, 0.6845], ["O", 0.4315, 0.4732, 0.7782], ["O", 0.8046, 0.1323, 0.9626], ["O", 0.4443, 0.867, 0.9045], ["O", 0.0034, 0.5143, 0.6527], ["La", 0.778, 0.3022, 0.754], ["Hf", 0.7657, 0.8818, 0.8549], ["Hf", 0.7119, 0.9546, 0.7523], ["Hf", 0.5181, 0.2133, 0.9331], ["O", 0.5033, 0.0144, 0.9622], ["Hf", 0.1175, 0.0838, 0.8618], ["O", 0.0566, 0.0292, 0.9038], ["Hf", 0.7771, 0.2675, 0.8723], ["O", 0.5055, 0.5152, 0.9623], ["O", 0.135, 0.3063, 0.6541], ["Hf", 0.5017, 0.3538, 0.68], ["N", 0.9706, 0.6682, 0.8177], ["Hf", 0.1569, 0.9604, 0.933], ["N", 0.3444, 0.1825, 0.6566], ["Hf", 0.7463, 0.5103, 0.8186], ["O", 0.0197, 0.9952, 0.9627], ["O", 0.5568, 0.0249, 0.7629], ["Hf", 0.4004, 0.7133, 0.8749], ["O", 0.8819, 0.9092, 0.7618], ["Hf", 0.4313, 0.3962, 0.8718], ["N", 0.3255, 0.6909, 0.7114], ["Hf", 0.1349, 0.43, 0.8698], ["Hf", 0.5121, 0.6352, 0.8095], ["O", 0.2479, 0.3428, 0.8984], ["N", 0.9517, 0.9959, 0.83], ["O", 0.358, 0.5288, 0.8481], ["O", 0.1392, 0.9042, 0.8545], ["Hf", 0.6172, 0.0767, 0.8129], ["Hf", 0.1483, 0.123, 0.6776], ["O", 0.0015, 0.5032, 0.9631], ["Hf", 0.3622, 0.0175, 0.8609], ["O", 0.79, 0.114, 0.8449], ["O", 0.8516, 0.6568, 0.7084], ["Hf", 0.3391, 0.4911, 0.9363], ["Hf", 0.6213, 0.9697, 0.9314], ["O", 0.3928, 0.9887, 0.8147], ["O", 0.3263, 0.657, 0.9625], ["O", 0.8272, 0.1755, 0.6528], ["O", 0.461, 0.4992, 0.7085], ["O", 0.6565, 0.3333, 0.964], ["N", 0.335, 0.1869, 0.8526], ["La", 0.6601, 0.6027, 0.7444], ["O", 0.5417, 0.3737, 0.9058], ["N", 0.7955, 0.104, 0.7857], ["O", 0.2317, 0.5725, 0.9086], ["N", 0.0657, 0.7537, 0.912], ["O", 0.1383, 0.2186, 0.7811], ["O", 0.6856, 0.8019, 0.7109], ["La", 0.7323, 0.6929, 0.9248], ["N", 0.1093, 0.2318, 0.7137], ["La", 0.3152, 0.8889, 0.7603], ["O", 0.5005, 0.5102, 0.6526], ["Hf", 0.9469, 0.2448, 0.6905], ["O", 0.9823, 0.3836, 0.8361], ["N", 0.0577, 0.9499, 0.7065], ["Hf", 0.0002, 0.6982, 0.8683], ["O", 0.3385, 0.0534, 0.9076], ["O", 0.7938, 0.1191, 0.7195], ["N", 0.1811, 0.3412, 0.9612], ["O", 0.5717, 0.7626, 0.7721], ["Hf", 0.4879, 0.6763, 0.6852], ["Hf", 0.9456, 0.8459, 0.801], ["O", 0.536, 0.447, 0.8314], ["La", 0.2385, 0.4656, 0.7478], ["N", 0.3407, 0.6638, 0.6521], ["Hf", 0.0977, 0.5784, 0.8118], ["O", 0.6579, 0.8147, 0.6536], ["O", 0.5527, 0.8167, 0.8406], ["O", 0.6558, 0.2755, 0.805], ["N", 0.1868, 0.6483, 0.8556], ["O", 0.6573, 0.8338, 0.9606], ["Hf", 0.1467, 0.6571, 0.9387], ["O", 0.8091, 0.4699, 0.8624], ["La", 0.9953, 0.1805, 0.9314], ["La", 0.3758, 0.2331, 0.7961], ["O", 0.6543, 0.3818, 0.7127], ["O", 0.8432, 0.6728, 0.9639], ["O", 0.3336, 0.1497, 0.9617]]}, "definitions": "The barrier for holes is the channel's valence edge less the insulator's, and that for electrons is the insulator's conduction edge less the channel's. By our own rule, the glass's valence edge passes over one filled level for every 20 anions, which in oxides usually puts it 0.2 to 0.7 eV under the highest, and with nitrogen can put it further. Its conduction edge passes over up to as many empty levels that are spread over fewer than ten atoms.", "run_times": ["r²SCAN and HSE06 on the channel's crystal (8 atoms): 8 s on 16 vCPUs (Intel Xeon).", "melt, quench and vibrations of the glass with PET-MAD, 6 runs (98 atoms): 1,783 to 2,175 s each on 4 vCPUs (AMD EPYC).", "r²SCAN relaxation of the glass in the DFT code, 6 runs (98 atoms): 280 to 659 s each on 16 vCPUs (AMD EPYC, Intel Xeon).", "levels of the glass in the DFT code, once with HSE06 and twice with dielectric-dependent PBE0, 6 runs (98 atoms): 668 to 1,405 s each on 16 vCPUs (AMD EPYC, Intel Xeon).", "melt and quench of the insulator on the channel with PET-MAD, 10 runs (274 atoms): 1,277 to 2,899 s each on 16 vCPUs (AMD EPYC).", "r²SCAN relaxation of the stack in the DFT code, 10 runs (370 atoms): 274 to 670 s each on 16 vCPUs (AMD EPYC, Intel Xeon)."]}